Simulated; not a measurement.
{"formula": "AgInP2Se6", "space_group": "P-31c", "property": "point defect", "of": {"defect": "P vacancy"}, "method": {"name": "r²SCAN+rVV10 supercell at one k-point, searched from several starting structures in PBEsol, corrected for its size, and set against HSE06's band edges", "program": "VASP 6.6.1, with our DFT code for the band edges and the permittivity, and pydefect 0.10.1 for the correction"}, "notes": ["Charges from +1 to −5 were calculated, in a supercell of 60 atoms whose images lie 11.2 Å apart. There, at one mean-value k-point, away from Γ, VASP relaxed 52 defect structures with PBEsol, and then, with r²SCAN+rVV10, the best at each charge that the defect held. A relaxation stops, often at its first step in the second functional, once it is predicted to gain under 4 meV more in the first or 8 meV in the second, and that gain is counted. One that runs out of steps may have up to 50 meV left. The size correction (after Kumagai and Oba) uses a static permittivity of 6.7 to 16.1 by axis.", "The remaining notes are on the crystal's structure and ground state.", "r²SCAN+rVV10 puts Cu's and Ag's filled d levels too high, so such a compound's gap is typically 0.6 to 1.1 eV too narrow, and can close."], "caution": "Some of these results are doubtful; see the notes after them.", "structure": {"cell": {"a": 6.492, "c": 13.416}, "sites": [["Ag", "2c", "1/3", "2/3", 0.25], ["In", "2a", 0, 0, 0.25], ["P", "4f", "1/3", "2/3", 0.6656], ["Se", "12i", 0.0159, 0.3373, 0.6183]], "relaxed_in": "r²SCAN+rVV10", "starting_structure": "a measured one from the Crystallography Open Database"}, "values": {"stable_charges": null, "transition_levels": null, "formation_energy_with_fermi_level_at_valence_band_top_eV": null, "formation_energy_with_fermi_level_in_mid_gap_eV": null}, "ground_state": {"method": "r²SCAN+rVV10", "program": "our DFT code", "energy_above_hull_meV_per_atom": 0, "magnetic_order": "none"}, "notes_on_the_results": {"notes": ["The band edges are HSE06's, by our DFT code, 1.4 eV apart. Aligned by the mean electrostatic potential, HSE06's valence-band top lies 0.35 eV below r²SCAN+rVV10's, and its conduction-band bottom 0.19 eV above r²SCAN+rVV10's, whose gap is 0.91 eV with the supercell's settings. Unless it is said below, a deep level stays put while those edges move, so its depth changes by that edge's shift.", "The defect's levels aren't settled, since at a charge of −3, −4 and −5 the whole cell rearranged. Started from the same rearrangement, the perfect supercell gains nothing that matters in PBEsol, so the rearrangement is the defect's own, and reaches too far for this cell.", "The study goes on without counting those runs of the defect, so none of the numbers below is settled. As the Fermi level rises through the gap, the defect's charge goes from +1 to −1. (+1/−1) isn't settled: at a charge of 0, the search for a trapped electron found only one that has at most a quarter of its orbital on any one atom, and whose depth this method can't give. Such a carrier can still be a small polaron that one atom shares with its neighbours. By r²SCAN or r²SCAN+rVV10, with the self-interaction taken out, most that we examined had over two thirds of their orbital on seven atoms. Whatever that state's energy, the charges +1 and −1 cross 1.05 eV above the valence-band top and 0.40 eV below the conduction-band bottom, so the donor level is at least that deep. The charge of −1 may not be stable at all, since the state at a charge of 0 may lie lower.", "At a charge of −1, one Se atom nearby moves 2.0 Å, into the empty site, and then has 2 Se at 2.32 to 2.63 Å and 1 P at 2.43 Å, and 5 atoms have between them formed 3 Se–Se bonds of 2.32 to 2.83 Å and 1 P–Se bond of 2.43 Å. At a charge of +1, one Se atom nearby moves 2.0 Å, into the empty site, and then has 2 Se at 2.34 Å and 1 P at 2.44 Å.", "Formation energy, not settled: 1.27 eV with the Fermi level in mid-gap (0.54 eV at the valence-band top and 1.19 eV at the conduction-band bottom), under the conditions of growth that favour the defect most, with a chemical potential, counted from the element at 0 K, of −0.58 eV for P, in equilibrium with elemental Se and solid AgInSe₂ from the Materials Project. Under the conditions that favour it least, it costs 0.58 eV more.", "At a charge of −3, −4 and −5 at least one starting structure didn't settle, or rearranged the whole cell, and is left out. At the higher charges, the vacancy's holes can bond the anions around it in many ways. So further starting structures brought those anions together, or moved one towards the empty site. The most promising new structures, if any, were also relaxed in r²SCAN+rVV10, and count where it finds them clearly lower. A still lower one isn't ruled out.", "These further numbers aren't settled. A state at a charge of 0 isn't counted, since a carrier might trap itself more deeply. States at a charge of −3, −4 and −5 aren't counted, since the whole cell rearranged. If they are counted, then by r²SCAN+rVV10's own states, at +1, 0, −1, −2, −3, −4 and −5, the metastable (+1/0) lies 0.33 eV below the conduction-band bottom, the uncounted state at a charge of −3 misses being stable by 0.27 eV, the uncounted state at a charge of −4 misses being stable by 1.24 eV and the uncounted state at a charge of −5 misses being stable by 0.40 eV. A carrier in a wide orbital is counted from its band edge there, and moves with it from r²SCAN to HSE06. The energy of an electron in a wide orbital depends on the cell. At its one k-point, the perfect crystal's lowest empty level lies 0.65 eV above the conduction-band bottom. At a charge of 0 the search for a trapped electron found one that is bound by 0.48 eV, but only 22% of it lies on its leading atom. The distortion that traps the electron costs 0.51 eV, so that its light would peak at 0.46 eV.", "At a charge of −1 and +1 it has in effect become Se on P's site beside a vacancy of Se. No barrier to that change was calculated, so a plain vacancy may persist, with other levels. Only the nearest neighbours are listed, so longer bonds may be left out."], "on_the_method": {"known_error": "This sort of defect wasn't checked systematically, but donors' levels deeper than 0.1 eV were 0.4 eV from measured ones on average, and anion vacancies' 0.6 eV; formation energies were 0.5 eV off for Schottky and Frenkel pairs, nearly all in halides, and a like calculation of neutral oxygen vacancies was 0.8 eV off."}}, "run_times": {"this_property": ["Our DFT code, r²SCAN single point, 2 runs (20 atoms): 15 s (32 k-points) and 25 s (108 k-points) on 4 vCPUs (AMD EPYC).", "Our DFT code, r²SCAN single point with band energies, 5 runs (20 atoms, 75 k-points): from 8 s (bands at 15 k-points) to 16 s (bands at 55 k-points) on 16 vCPUs (AMD EPYC), summing to 51 s.", "Our DFT code, HSE06 single point with band energies (20 atoms, 48 k-points, bands at 2 k-points): 2.8 min on 32 vCPUs (AMD EPYC).", "Our DFT code, HSE06 single point (20 atoms, 48 k-points): 3.5 min on 16 vCPUs (AMD EPYC).", "Our DFT code, r²SCAN single point with band energies (20 atoms, 48 k-points, bands at 4 k-points): 24 s on 4 vCPUs (AMD EPYC).", "Our DFT code, r²SCAN DFPT Γ-point phonons, permittivity and Born charges with their ground state (20 atoms, 75 k-points, further k-points of its own for the field's response): 3.4 min on 16 vCPUs (AMD EPYC).", "pydefect, finite-size charge corrections, 71 runs: 2 to 5 s each on 4 vCPUs, summing to 2.9 min.", "Its runs, timed or not, include those on the perfect crystal, and any on an element, but not those behind its hull of competing phases."]}}